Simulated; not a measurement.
{"formula": "BaCr2S3", "space_group": "Cmcm", "property": "relaxed structure and formation energy", "method": {"name": "r²SCAN", "program": "dft", "known_error": "On magnetic metals in our tests, it missed measured formation enthalpies by 0.08 eV per atom and volumes by 2% on average. Its competing phases and elements may have used any of our builds. Put on one zero, their energies agreed within 0.13 meV per atom in nine of ten, but about one magnetic run in fifty ended in another state."}, "notes": ["A learned potential took the relaxation's first steps, and DFT finished it. No distortion of lower symmetry was looked for, except any that an order of spins or orbitals brings, so the crystal may be unstable against one.", "The hull is built from a list of measured and predicted phases of these elements, in the same method. Most of those were relaxed by a learned potential and then loosely by DFT, which in a few left the potential's cell as it was.", "In our tests the cohesive energies of 22 transition metals missed by 0.4 eV per atom on average, and a compound carries its elements' errors in proportion.", "A label such as S1 counts that element's sites, in the structure's order.", "The formation energy is relative to bcc Ba, antiferromagnetic bcc Cr and orthorhombic S₈.", "Our list of phases has no other structure of this formula, so none was compared.", "Without a U, r²SCAN can turn an insulating sulfide or selenide with moments into a metal, as r²SCAN did GaV₄S₈ in our tests, though most such metals had no gap in HSE06 either.", "r²SCAN can give a metal moments that are too large, or that the real one lacks, and can choose the wrong order.", "r²SCAN's large moments on Cr made several metals' volumes over 5% too large in our tests.", "r²SCAN puts the magnetic metals Cr, Fe and Co too low in energy beside many of their compounds, so this crystal's energy above the hull may be too high."], "caution": "Some of these results are doubtful; see the notes after them.", "structure": {"cell": {"a": 8.735, "b": 11.811, "c": 5.278}, "sites": [["Ba", "4c", 0, 0.1955, 0.25], ["Cr", "8e", 0.3539, 0, 0], ["S", "4c", 0, 0.6257, 0.25], ["S", "8g", 0.2127, 0.8796, 0.25]], "relaxed_in": "r²SCAN", "before_relaxation": {"source": "a calculated one from the Alexandria database", "space_group": "Cmcm", "cell": {"a": 8.532, "b": 11.81, "c": 5.151}, "sites": [["Ba", "4c", 0, 0.1965, 0.25], ["Cr", "8e", 0.3594, 0, 0], ["S", "4c", 0, 0.6217, 0.25], ["S", "8g", 0.2176, 0.8821, 0.25]]}}, "values": {"formation_energy_eV_per_atom": -1.266, "energy_above_hull_meV_per_atom": 153, "cohesive_energy_eV_per_atom": 4.25, "band_gap_eV": 0.0, "states_at_fermi_level_per_eV_per_atom": 0.21, "unenhanced_sommerfeld_coefficient_mJ_per_K2_per_mol_of_atoms": 0.5, "density_g_per_cm3": 4.12, "volume_Å3_per_atom": 22.69, "magnetic_order": "antiferromagnetic", "kind_of_order_is_decided_in_this_method": true, "net_moment_μB_per_formula_unit": 0.0, "dimensions_of_bonding": 3, "is_polar": false, "nearest_neighbours_Å": {"Cr–S": 2.3, "Ba–S": 3.32}, "neighbours": {"Ba": "8 S (2 at 3.32, 4 at 3.35 and 2 at 3.38 Å)", "Cr": "4 S (2 at 2.30 and 2 at 2.36 Å) and 3 Cr (1 at 2.55 and 2 at 2.64 Å) [CrS₄ tetrahedron, angles 103 to 115°]", "S1": "4 Cr at 2.36 Å and 2 Ba at 3.38 Å", "S2": "2 Cr at 2.30 Å (70° apart) and 3 Ba (1 at 3.32 and 2 at 3.35 Å)"}, "lowest_mixture_of_other_formulas": [{"formula": "BaCr2S4", "space_group": "Pmmn", "share_of_atoms": 0.778, "formation_energy_eV_per_atom": -1.477, "structure_is_by_analogy": true}, {"formula": "BaS", "space_group": "Fm-3m", "share_of_atoms": 0.111, "formation_energy_eV_per_atom": -2.428, "structure_is_from": "the Materials Project"}, {"formula": "Cr", "share_of_atoms": 0.111}], "energy_above_that_mixture_meV_per_atom": 153}, "notes_on_the_results": {"notes": ["The states at the Fermi level are averaged over about 0.1 eV. Its bands overlap so little that this average may be what gives it most of them, so they and the Sommerfeld coefficient are only rough.", "Through its 8 S, Ba shares faces with 2 Ba, edges with 4 Ba and 4 Cr, and corners with 12 Cr. Through its 4 S, Cr shares edges with 2 Ba and 3 Cr, and corners with 6 Ba and 2 Cr (Cr–S–Cr 102°).", "In its magnetic order, a distortion shifts atoms by up to 0.01 Å, which is averaged out in the structure that is given.", "It has no gap, as the valence and conduction bands overlap, by at least 0.15 eV."]}, "run_times": {"relaxation_and_ground_state": ["The learned potential PET-OMat, first guess at the structure, which DFT may not use (12 atoms): 9 s on 4 vCPUs (AMD EPYC).", "r²SCAN single point, 3 runs (12 atoms): from 12 s (45 k-points, spin-polarised) to 16 s (48 k-points, spin-polarised) on 4 vCPUs (AMD EPYC), summing to 42 s.", "r²SCAN single point, 39 runs (spin-polarised): from 9 s (12 atoms, 192 k-points, light settings) to 75 s (24 atoms, 96 k-points, light settings) on 16 vCPUs (AMD EPYC), summing to 12 min.", "r²SCAN relaxation, 10 runs (spin-polarised): from 11 s (12 atoms, 180 k-points, 2 steps) to 1.7 min (24 atoms, 90 k-points, 12 steps) on 16 vCPUs (AMD EPYC), summing to 5.8 min.", "r²SCAN single point with band energies, 3 runs (24 atoms, 180 k-points, spin-polarised): from 41 s (bands at 15 k-points) to 71 s (bands at 148 k-points) on 16 vCPUs (AMD EPYC), summing to 2.6 min.", "Together these used 5.4 vCPU-hours."]}}